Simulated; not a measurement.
{"formula": "Nb2WCr", "space_group": "P4/mmm", "property": "Bader charges", "method": {"name": "r²SCAN, with Bader's analysis of the density", "program": "our DFT code", "known_error": "In our tests on over 100 crystals, our DFT code's and VASP's mean charges of an element differed by 0.01 e in the median, and by about 0.3 e at most, in perchlorates, where our DFT code's match a calculation with all the electrons."}, "notes": ["A Bader charge is not an oxidation state: in a salt it's usually smaller, and in an alloy it also counts how the atoms share the space.", "Our own script averages the atoms' charges, and gives any maximum of the density on a bond between two like atoms of a non-metal or metalloid to those atoms.", "Electrons between the atoms, as in an electride, count as an atom's unless the density has a maximum there.", "The values leave out spin–orbit coupling.", "The remaining notes are on the crystal's structure and ground state.", "r²SCAN puts the magnetic metals Cr, Fe and Co too low in energy beside many of their compounds, so one that has been made can seem unstable, most of all where that element is among its competing phases.", "r²SCAN can give a metal moments that are too large, or that the real one lacks, and can choose the wrong order."], "values": {"mean_charges_e": {"Nb": 0.53, "W": -0.78, "Cr": -0.27}, "mean_basin_volumes_Å3": {"Nb": 15.2, "W": 19.2, "Cr": 14.2}}, "structure": {"cell": {"a": 3.17, "c": 6.347}, "sites": [["Nb", "2g", 0, 0, 0.2566], ["W", "1c", 0.5, 0.5, 0], ["Cr", "1d", 0.5, 0.5, 0.5]], "relaxed_in": "r²SCAN", "starting_structure": "a calculated one from the Alexandria database"}, "ground_state": {"method": "r²SCAN", "program": "our DFT code", "energy_above_hull_meV_per_atom": 124, "magnetic_order": "antiferromagnetic"}, "run_times": {"this_property": ["Our DFT code, r²SCAN single point with Bader charges (8 atoms, 1,734 k-points, spin-polarised): 20 s on 16 vCPUs (AMD EPYC)."]}}